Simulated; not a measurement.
{"formula": "Ni4AuN", "space_group": "C2/c", "property": "Mössbauer parameters", "of": {"nucleus": "197Au"}, "method": {"name": "r²SCAN", "program": "dft", "known_error": "Those of linear gold(I) were 11 to 38% too small, and those of square-planar gold(III) up to 1.9 mm/s off, most of all where the measured one is near zero."}, "notes": ["Spin–orbit coupling is left out, which can move the gradients at and beside Au. In our tests it moved some heavy elements' by next to nothing, and Bi's in Bi₂Se₃ by over half."], "structure": {"cell": {"a": 11.583, "b": 4.663, "c": 5.138, "beta": 106.37}, "sites": [["Ni", "8f", 0.0995, 0.0875, 0.9367], ["Ni", "8f", 0.2052, 0.418, 0.6569], ["Au", "4e", 0, 0.3917, 0.25], ["N", "4c", 0.25, 0.25, 0]], "relaxed_in": "r²SCAN", "starting_structure": "a calculated one from the Alexandria database"}, "values": {"sites": {"Au": {"isomer_shift_mm_per_s": null, "quadrupole_splitting_mm_per_s": 0.58, "Vzz_1e21_V_per_m2": 5.43, "asymmetry": 0.1, "Vzz_axis": "at 63° to its shortest bond (to Ni)"}}}, "ground_state": {"method": "r²SCAN", "program": "dft", "energy_above_hull_meV_per_atom": 87, "magnetic_order": "none"}, "notes_on_the_results": {"notes": ["The parameters are for atoms at rest. Velocities are for the γ ray of 77.3 keV. The splitting has the sign of eQVzz, for the ground level's tabulated quadrupole moment Q of +547 mb (Stone, IAEA, INDC(NDS)-0833, 2021).", "At Au the isomer shift comes out as +1.82 mm/s.", "By Löwdin's projections in the DFT code, Au's d orbitals hold 9.72 electrons, and dxy + dx²−y² − (dxz + dyz)/2 − dz² is −0.01, with z along the axis of Vzz. These counts move charge from anions to cations, so they compare only between sites with like neighbours, and to about 0.03 electron. A positive imbalance makes Vzz more positive, but uneven p orbitals, which aren't counted, often outweigh it.", "The isomer shift is against a source in Pt, from the density at the nucleus by a straight line that is fitted to the measured shifts of 12 sites. It misses those by nearly a fifth of their range, so the shift isn't given as a value."]}, "run_times": {"this_property": ["r²SCAN single point with electric field gradients (12 atoms, 1,620 k-points): 41 s on 16 vCPUs (Intel Xeon).", "r²SCAN single point with electric field gradients on a coarser k-mesh as a check (12 atoms, 768 k-points): 44 s on 4 vCPUs (Intel Xeon).", "r²SCAN single point (12 atoms, 768 k-points): 32 s on 16 vCPUs (Intel Xeon).", "Together these used 22 vCPU-minutes."]}}